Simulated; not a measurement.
{"formula": "ZrNi4Al8", "space_group": "I4/mmm", "property": "electric field gradients and quadrupole couplings", "method": {"name": "r²SCAN", "program": "our DFT code", "known_error": "In our tests on 74 crystals, 83 quadrupole couplings of various elements lay typically 10% from the measured ones, and within 25% four times in five, though small ones can be far off."}, "notes": ["The gradients are for atoms at rest. Vzz is the tensor's principal value of largest size. A coupling is the size of eQVzz/h, for the isotope's tabulated quadrupole moment Q (Stone, IAEA, INDC(NDS)-0833, 2021). A site's number counts its element's sites in the structure's order.", "The gradient at Ni is less sure than the known error says. In our repeats of gradients over 0.3 × 10²¹ V/m² that passed our other checks, our DFT code's and VASP's sizes differed by over a quarter at 17 of 48 sites of Ni and 12 of 44 of Ir, against 4% of all others."], "caution": "Some of these results are doubtful; see the notes after them.", "structure": {"cell": {"a": 8.431, "c": 5.025}, "sites": [["Zr", "2a", 0, 0, 0], ["Ni", "8f", 0.25, 0.25, 0.25], ["Al", "8i", 0.3399, 0, 0], ["Al", "8j", 0.2809, 0.5, 0]], "relaxed_in": "r²SCAN", "starting_structure": "a calculated one from the Alexandria database"}, "values": {"sites": {"Zr": {"Vzz_1e21_V_per_m2": 1.12, "asymmetry": 0.0, "isotope": "91Zr", "quadrupole_coupling_size_MHz": 4.76, "highest_NQR_line_MHz": 1.43}, "Ni": {"Vzz_1e21_V_per_m2": -3.29, "asymmetry": 0.25, "isotope": "61Ni", "quadrupole_coupling_size_MHz": 12.9, "highest_NQR_line_MHz": 6.52}, "Al1": {"Vzz_1e21_V_per_m2": 1.95, "asymmetry": 0.23, "Vzz_axis": "along c", "isotope": "27Al", "quadrupole_coupling_size_MHz": 6.91, "highest_NQR_line_MHz": 2.05}, "Al2": {"Vzz_1e21_V_per_m2": 2.31, "asymmetry": 0.72, "Vzz_axis": "at right angles to c", "isotope": "27Al", "quadrupole_coupling_size_MHz": 8.17, "highest_NQR_line_MHz": 2.26}}}, "ground_state": {"method": "r²SCAN", "program": "our DFT code", "energy_above_hull_meV_per_atom": 24, "magnetic_order": "none"}, "notes_on_the_results": {"notes": ["By Löwdin's projections, Al1's p orbital along the axis of Vzz holds 0.68 electrons, and the two across it 0.82 each on average; Al2's p orbital along the axis of Vzz holds 0.70 electrons, and the two across it 0.86 each on average. These counts move charge from anions to cations, so they compare only between sites with like neighbours, and to about 0.03 electron. In our tests an imbalance of under 0.2 electron followed the gradient poorly.", "At Zr and Ni, a coarser mesh of k-points may change the gradient by up to a quarter, or by 0.04 × 10²¹ V/m² where it is small."]}, "run_times": {"this_property": ["Our DFT code, r²SCAN single point with electric field gradients (13 atoms, 1,215 k-points): 9 s on 16 vCPUs (AMD EPYC).", "Our DFT code, r²SCAN single point with electric field gradients (13 atoms, 500 k-points): 13 s on 4 vCPUs (AMD EPYC).", "Our DFT code, r²SCAN single point (13 atoms, 500 k-points): 22 s on 4 vCPUs (AMD EPYC).", "Together these used 4.7 vCPU-minutes."]}}